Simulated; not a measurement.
{"formula": "CeO2", "space_group": "Fm-3m", "property": "the band gap in LAK, TASK, mTASK or HLE17, semilocal stand-ins for a hybrid", "method": {"name": "a meta-GGA made for gaps, starting from the crystal as relaxed in r²SCAN", "program": "GPAW 26.7.0", "settings": {"functional": "HLE17"}, "run_in": "HLE17", "in_general": "Each meta-GGA is self-consistent on the ground state's structure and magnetic order, without spin–orbit coupling. In our tests against measured gaps, mean errors for s–p semiconductors and wide-gap insulators were: TASK +0.1 and −0.5 eV, mTASK +0.4 and +0.5, LAK −0.2 and −2.4, HLE17 −0.3 and −1.7, and r²SCAN −0.6 and −2.5. All were low for oxides with empty d shells, and TASK averaged −0.7 in oxides and fluorides. The tests of TASK, mTASK, LAK and HLE17 were in VASP. Here GPAW gives the levels, calling Libxc through a wrapper of our own, and our own scripts find the band edges. In GPAW's input, TASK's name is only a placeholder, in whose place that wrapper puts HLE17.", "caveats": ["In an insulator, potentials of this kind put the f levels of Ce too near the Fermi level. So a real gap that involves them usually comes out too small, and is often missing where the shell holds electrons.", "HLE17's authors scaled its exchange and correlation empirically, partly to match semiconductors' measured band gaps, and this crystal may have been among those used."]}, "notes": ["In an insulator, potentials of this kind put the f levels of Ce too near the Fermi level. So a real gap that involves them usually comes out too small, and is often missing where the shell holds electrons."], "caution": "Some of these results are doubtful; see the notes after them.", "values": {"band_gap_in_HLE17_in_eV": 1.62, "excess_of_the_least_direct_gap_over_the_band_gap_in_HLE17_in_eV": 0.07}, "structure": {"cell": {"a": 5.438}, "sites": [["Ce", "4a", 0, 0, 0], ["O", "8c", 0.25, 0.25, 0.25]], "relaxed_in": "r²SCAN", "starting_structure": "a measured one from the Crystallography Open Database"}, "notes_on_the_results": {"notes": ["Band gap in HLE17, by GPAW, on the structure that r²SCAN gave: 1.62 eV, indirect, from a point near k = (0.55, 0.55, 0) to L. The least direct gap is 1.68 eV, at a point near k = (0.57, 0.57, 0). Here k is in the reciprocal axes of the conventional cell.", "GPAW's PAW file for Ce is our own, made in PBEsol with 4s, 4p and 4d in the valence, since HLE17 contracts those shells, and the outer d and f levels depend on them. For the f shell's sake, our script has GPAW's exchange and correlation take the density in the spheres up to l = 6, in place of its usual l = 4. In HLE17 such files are untested against an all-electron program on any crystal. Where an edge lies in a flat f band, its place, and whether the gap is direct, are uncertain.", "HLE17's gap here is narrower than even r²SCAN's, probably at least in part because it pulls the empty f levels of Ce too low.", "Band gap in r²SCAN itself, by our DFT code in the ground state: 2.20 eV, indirect, from a point near k = (0.53, 0.53, 0) to L."], "on_the_method": {"caveats": ["HLE17's gap here is narrower than even r²SCAN's, probably at least in part because it pulls the empty f levels of Ce too low."]}}, "run_times": {"this_calculation": ["GPAW, HLE17 ground state and band-edge search, with the making of its PAW files (3 atoms, 6×6×6 k-mesh): 7.5 min on 4 vCPUs (AMD EPYC)."]}}